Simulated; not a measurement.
{"material": "amorphous Ge₄₅Ti₄₀Si₁₅ oxide", "family": "optical oxide films and glasses", "design": {"base": "Ge", "second": "Si", "second_percent": 15, "third": "Ti", "third_percent": 40, "fourth": null, "fourth_percent": 0}, "nominal_atomic_percent": {"Ge": 15.0, "O": 66.67, "Si": 5.0, "Ti": 13.33}, "method": "One cell of this glass, which learned potentials quenched from the melt and DFT then relaxed. One cell's values scatter about the glass's. Springs kept the hot anions from pairing. So fast a quench leaves more disorder than a real glass has, and the composition may really crystallise or unmix. VASP then calculated the cells in r²SCAN+rVV10 at one k-point, without spin. A cell counts as relaxed if no force is over 0.15 eV/Å. A learned potential proposes how the ions follow a strain or a field, and directions in which it slides are pinned. That can leave one cell's modulus a fifth too high. The moduli are Voigt's averages, an upper bound. Neighbours are counted within 1.32 times the cation's usual distance to its three nearest anions, and their means are over the cations. The mean bond length averages each kind of bond's median. The formation energy is from the elements' crystals and molecules, whose runs had their own cutoff and k-meshes, with no correction. The electrons' responses are plain r²SCAN's. The spectrum is of independent electrons on a finer mesh, with the empty bands raised by HSE06's shift. Tauc's line is fitted where α is 30,000 to 200,000 per cm, and no gap is given where it ends well below the cells' lowest transitions. The index is at 633 nm, from ε∞ in a finite field, with that spectrum's dispersion.", "check_against_measurements": {"summary": "Against measurements on dense films and bulk glasses of oxides and oxynitrides, this method's mean error, and its root-mean-square error in a change, were: density 1% low and 5% (45 cases); Young's modulus 18% low and 21% (29 cases); index 1% high and 3% (34 cases); dielectric constant κ 3% low and 37% (76 cases); Tauc gap 13% low and 23% (31 cases, and 1 with no value). Over amorphous materials of all sorts, they were 1% high and 2% for 50 bond lengths, and 1% high and 13% for 53 coordination numbers. No formation energy or thermal conductivity was compared.", "properties": {"density": {"bar": "met", "least_change_taken_as_resolved": "12%"}, "Young's modulus": {"bar": "missed, with an error in a change of 21% (23% among films), against a bar of 11% and 64% for predicting no change", "least_change_taken_as_resolved": "26%"}, "refractive index": {"bar": "missed, with an error in a change of 4.1% among films, against a bar of 3.5% and 19% for predicting no change", "least_change_taken_as_resolved": "7%"}, "dielectric constant κ": {"bar": "missed, with an error in a change of 37% (45% among films), against a bar of 15% and 90% for predicting no change", "least_change_taken_as_resolved": "57%"}, "Tauc gap": {"bar": "missed, with an error in a change of 23%, against a bar of 9% and 39% for predicting no change", "least_change_taken_as_resolved": "26%"}, "mean bond length": {"bar": "missed, with an error in a change of 2.7% among films, against a bar of 2% and 22% for predicting no change", "least_change_taken_as_resolved": "4%"}, "mean coordination number": {"bar": "missed, with an error in a change of 13% (15% among films), against a bar of 10% and 69% for predicting no change", "least_change_taken_as_resolved": "17%"}}}, "atoms_in_the_cell": {"Ge": 15, "O": 68, "Si": 5, "Ti": 14}, "density_g_per_cm3": 3.673, "youngs_modulus_gpa": 74.343, "mean_coordination": 4.5, "mean_bond_length_angstrom": 1.788, "formation_energy_ev_per_atom": -2.54, "bulk_modulus_gpa": 45.898, "shear_modulus_gpa": 30.22, "failures": [], "structure_from_the_learned_potential": {"cubic_cell_side_angstrom": 11.068, "positions_angstrom": {"Ge": [[2.708, 5.374, 2.567], [4.094, 6.063, 7.377], [7.24, 3.931, 10.779], [10.035, 10.123, 7.779], [5.415, 7.588, 1.374], [7.034, 1.623, 1.583], [1.415, 6.145, 11.059], [8.253, 2.899, 7.306], [2.022, 4.171, 8.779], [5.646, 4.346, 2.403], [5.475, 9.746, 5.837], [1.029, 1.42, 0.285], [1.36, 2.392, 4.694], [9.841, 1.676, 2.474], [10.349, 10.132, 4.464]], "O": [[9.571, 3.985, 7.522], [10.275, 10.649, 6.163], [1.961, 2.458, 8.492], [2.624, 8.69, 4.014], [10.768, 2.418, 3.958], [4.066, 2.498, 6.529], [2.636, 2.038, 0.633], [9.287, 0.192, 3.609], [3.342, 0.101, 2.378], [6.778, 2.243, 10.977], [5.662, 6.464, 2.697], [6.771, 8.641, 1.048], [2.751, 7.075, 6.873], [0.761, 5.14, 8.072], [3.207, 6.051, 4.093], [0.526, 6.454, 4.276], [6.14, 1.909, 4.932], [9.804, 0.394, 8.887], [6.381, 4.829, 9.584], [2.32, 6.633, 1.417], [6.956, 10.421, 5.197], [5.181, 6.899, 8.427], [2.297, 10.47, 7.255], [0.308, 9.221, 8.541], [8.615, 1.745, 6.052], [0.27, 0.991, 1.8], [4.114, 0.556, 8.657], [3.558, 4.605, 8.096], [1.76, 1.167, 5.846], [5.01, 5.46, 6.035], [6.81, 3.741, 6.84], [0.91, 10.568, 3.991], [1.02, 4.024, 5.215], [7.683, 10.518, 10.319], [1.263, 4.432, 2.482], [5.243, 8.108, 5.232], [10.079, 6.38, 6.465], [7.281, 7.328, 9.874], [3.959, 4.334, 1.9], [7.817, 2.113, 8.779], [5.065, 6.581, 11.066], [5.247, 9.926, 10.332], [5.496, 2.458, 2.203], [9.396, 5.303, 3.831], [1.26, 8.707, 6.013], [5.924, 4.455, 4.109], [9.902, 8.739, 10.757], [2.259, 4.765, 10.402], [8.84, 1.241, 0.885], [8.771, 8.939, 7.985], [5.572, 9.722, 7.594], [3.377, 9.004, 8.921], [4.111, 8.672, 1.665], [1.042, 11.042, 10.396], [1.361, 7.581, 10.072], [9.752, 8.534, 4.252], [7.574, 6.774, 5.016], [2.748, 2.433, 3.615], [7.992, 2.075, 3.032], [10.894, 5.466, 0.345], [1.22, 9.188, 1.296], [8.949, 3.985, 10.544], [6.973, 4.618, 1.309], [10.003, 3.488, 1.913], [4.029, 10.603, 5.321], [6.314, 0.043, 1.479], [0.109, 2.789, 10.681], [9.668, 6.306, 8.965]], "Si": [[5.971, 6.407, 9.735], [4.6, 10.089, 8.856], [10.305, 3.955, 0.379], [6.5, 10.042, 0.268], [10.269, 5.419, 7.747]], "Ti": [[1.962, 8.733, 7.831], [2.67, 9.469, 2.336], [0.572, 9.238, 10.68], [10.981, 4.448, 3.708], [5.463, 3.401, 5.731], [7.662, 0.988, 4.734], [2.19, 10.276, 5.353], [5.885, 6.506, 4.658], [8.935, 7.871, 9.453], [8.551, 0.998, 10.034], [1.973, 7.193, 4.958], [9.451, 6.815, 4.831], [3.597, 1.855, 2.145], [2.996, 1.365, 7.453]]}}, "structure_relaxed_by_dft": {"cubic_cell_side_angstrom": 11.054, "positions_angstrom": {"Ge": [[2.705, 5.371, 2.563], [4.082, 6.045, 7.378], [7.231, 3.907, 10.724], [10.007, 10.134, 7.782], [5.42, 7.576, 1.36], [7.022, 1.624, 1.587], [1.414, 6.157, 11.052], [8.225, 2.895, 7.283], [2.035, 4.141, 8.812], [5.648, 4.36, 2.379], [5.482, 9.712, 5.84], [1.046, 1.429, 0.289], [1.355, 2.423, 4.691], [9.825, 1.683, 2.483], [10.33, 10.113, 4.455]], "O": [[9.567, 3.961, 7.485], [10.263, 10.626, 6.154], [1.976, 2.423, 8.522], [2.642, 8.68, 4.027], [10.745, 2.428, 3.966], [4.014, 2.519, 6.499], [2.672, 2.006, 0.647], [9.277, 0.195, 3.601], [3.327, 0.093, 2.469], [6.751, 2.225, 10.959], [5.672, 6.447, 2.687], [6.787, 8.625, 1.056], [2.739, 7.057, 6.871], [0.778, 5.1, 8.075], [3.209, 6.042, 4.096], [0.532, 6.466, 4.215], [6.108, 1.884, 4.924], [9.781, 0.441, 8.866], [6.396, 4.829, 9.527], [2.317, 6.652, 1.428], [6.95, 10.37, 5.148], [5.194, 6.899, 8.389], [2.228, 10.473, 7.258], [0.285, 9.209, 8.539], [8.571, 1.698, 6.06], [0.284, 1.014, 1.809], [4.147, 0.538, 8.599], [3.576, 4.596, 8.145], [1.744, 1.179, 5.836], [4.981, 5.437, 6.022], [6.788, 3.739, 6.793], [0.91, 10.53, 3.981], [0.99, 4.06, 5.203], [7.686, 10.533, 10.313], [1.261, 4.418, 2.464], [5.21, 8.081, 5.227], [10.109, 6.341, 6.426], [7.285, 7.327, 9.863], [3.956, 4.34, 1.882], [7.777, 2.166, 8.785], [5.063, 6.571, 11.033], [5.255, 9.89, 10.315], [5.484, 2.459, 2.201], [9.364, 5.333, 3.784], [1.246, 8.698, 6.005], [5.912, 4.444, 4.095], [9.884, 8.741, 10.758], [2.263, 4.759, 10.432], [8.828, 1.262, 0.895], [8.75, 8.934, 7.982], [5.638, 9.689, 7.595], [3.38, 8.995, 8.877], [4.119, 8.668, 1.667], [1.042, 11.034, 10.379], [1.363, 7.59, 10.048], [9.716, 8.52, 4.218], [7.555, 6.741, 5.07], [2.765, 2.479, 3.633], [7.977, 2.087, 3.045], [10.867, 5.491, 0.347], [1.208, 9.168, 1.316], [8.951, 3.948, 10.521], [6.975, 4.605, 1.272], [9.989, 3.505, 1.921], [4.026, 10.601, 5.386], [6.31, 0.031, 1.493], [0.151, 2.821, 10.678], [9.673, 6.291, 8.932]], "Si": [[5.98, 6.404, 9.702], [4.627, 10.056, 8.83], [10.3, 3.968, 0.383], [6.509, 10.026, 0.269], [10.277, 5.389, 7.727]], "Ti": [[1.938, 8.711, 7.829], [2.67, 9.444, 2.353], [0.565, 9.235, 10.689], [10.949, 4.464, 3.674], [5.429, 3.383, 5.695], [7.634, 0.967, 4.717], [2.184, 10.287, 5.362], [5.865, 6.482, 4.664], [8.944, 7.854, 9.44], [8.535, 1.039, 10.029], [1.96, 7.18, 4.954], [9.416, 6.808, 4.824], [3.602, 1.841, 2.176], [2.993, 1.354, 7.441]]}}, "run_times": ["melt and quench on the learned potential PET-MAD-S 1.6 (with VASP's single points, to correct its pressure), 6 runs (99 to 102 atoms): 8,168 to 12,811 s each on 4 vCPUs (AMD EPYC).", "r²SCAN+rVV10 relaxation in VASP, 6 runs (99 to 102 atoms): 688 to 2,841 s each on 16 vCPUs (AMD EPYC, Intel Xeon).", "r²SCAN response to a field in VASP, 4 runs (99 to 102 atoms): 2,881 to 4,097 s each on 16 vCPUs (AMD EPYC).", "r²SCAN+rVV10 force constants in VASP, 4 runs (99 to 102 atoms): 1,503 to 1,816 s each on 16 vCPUs (AMD EPYC).", "r²SCAN+rVV10 elastic constants in VASP, 5 runs (99 to 102 atoms): 1,656 to 3,212 s each on 16 vCPUs (AMD EPYC).", "HSE06 levels in VASP, 4 runs (99 to 102 atoms): 315 to 1,572 s each on 16 vCPUs (AMD EPYC).", "r²SCAN optical spectrum in VASP, 4 runs (99 to 102 atoms): 547 to 1,484 s each on 16 vCPUs (AMD EPYC, Intel Xeon).", "r²SCAN+rVV10 elastic constants in VASP, with no result: 3,276 s on 16 vCPUs (AMD EPYC)."]}